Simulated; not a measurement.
{"formula": "Ba2V4Te3O18", "space_group": "C2/c", "property": "relaxed structure and ground state", "method": {"name": "r²SCAN+D3", "program": "dft", "in_general": "The crystal is relaxed with density functional theory in a plane-wave PAW code, using r²SCAN+D3, with spin. That is r²SCAN, a meta-GGA functional, with the D3(BJ) correction for dispersion forces. DFT starts from a learned potential's guess (PET-MAD or PET-OMat) where that lies near the starting structure, and from the starting structure too where the guess goes far. A few collinear magnetic orders are tried wherever a moment survives, and the relaxation keeps the starting symmetry unless such an order lowers it. All this is at 0 K, for perfectly ordered crystals, without zero-point energy, spin–orbit coupling or a Hubbard U. D3 adds an attraction between pairs of atoms, whose strength goes by their elements and their numbers of neighbours. It is used with Becke–Johnson damping and without its three-body term. D4 has one, but its pair terms differ too, since they depend on charges and have other fitted numbers. In the binding between layers, chains or molecules, that difference outweighed the triples in about half of 38 crystals that we compared. For some elements the pairs' strength can change abruptly with the number of neighbours, which put steps of up to 75 meV per atom in the energies of their measured crystals as we scaled the cells. Such steps turned up with Cr, Mn, Fe, Co, Ni, Ge, Mo, Tc, Ru, Pd, In, Sn, W, Re, Tl and Pb, though seldom with some of them."}, "values": {"volume_Å3_per_atom": 14.87, "density_g_per_cm3": 4.75, "formation_energy_eV_per_atom": -2.269, "band_gap_eV": 3.17, "least_direct_gap_eV": 3.21, "magnetic_order": "none"}, "structure": {"cell": {"a": 19.75, "b": 5.581, "c": 14.756, "beta": 98.99}, "sites": [["Ba", "8f", 0.1646, 0.0693, 0.293], ["V", "8f", 0.0172, 0.0973, 0.101], ["V", "8f", 0.2255, 0.0179, 0.0864], ["Te", "4e", 0, 0.6235, 0.25], ["Te", "8f", 0.1099, 0.4065, 0.9691], ["O", "8f", 0.0246, 0.1877, 0.982], ["O", "8f", 0.0448, 0.1506, 0.685], ["O", "8f", 0.0544, 0.2152, 0.375], ["O", "8f", 0.0799, 0.2784, 0.1482], ["O", "8f", 0.0912, 0.3242, 0.8434], ["O", "8f", 0.1661, 0.1237, 0.9869], ["O", "8f", 0.1941, 0.1993, 0.6415], ["O", "8f", 0.1948, 0.414, 0.4386], ["O", "8f", 0.2378, 0.2418, 0.16]], "relaxed_in": "r²SCAN+D3", "starting_structure": "a measured one from the Crystallography Open Database", "before_relaxation": {"space_group": "C2/c", "cell": {"a": 19.81, "b": 5.619, "c": 14.817, "beta": 98.87}, "sites": [["Ba", "8f", 0.164, 0.0646, 0.2953], ["V", "8f", 0.0176, 0.0934, 0.1012], ["V", "8f", 0.2258, 0.0166, 0.0868], ["Te", "4e", 0, 0.6253, 0.25], ["Te", "8f", 0.1101, 0.3997, 0.9691], ["O", "8f", 0.0253, 0.1855, 0.9816], ["O", "8f", 0.0456, 0.155, 0.6861], ["O", "8f", 0.0528, 0.2106, 0.3734], ["O", "8f", 0.0802, 0.2718, 0.1486], ["O", "8f", 0.0906, 0.3262, 0.8438], ["O", "8f", 0.1667, 0.1241, 0.9864], ["O", "8f", 0.1944, 0.2002, 0.6409], ["O", "8f", 0.1944, 0.4144, 0.4371], ["O", "8f", 0.237, 0.2387, 0.1606]]}}, "measured": ["Measured at an unlisted temperature: a = 19.810 Å, b = 5.619 Å, c = 14.817 Å and β = 98.87° (Liang et al., Journal of Solid State Chemistry, 2017; COD 1560485). The relaxed volume is 1.4% smaller. In the measured cell, the relaxed fractional coordinates put every atom within 0.05 Å of its measured place."], "notes_on_the_results": {"notes": ["Relaxed Ba₂V₄Te₃O₁₈: space group C2/c, 54 atoms in the primitive cell, 14.87 Å³ per atom, 4.75 g/cm³", "Neighbours: Ba has 10 O at 2.67 to 3.09 Å. V1 has 5 O at 1.65 to 2.10 Å [VO₅ square pyramid]. V2 has 4 O at 1.63 to 1.83 Å [VO₄ tetrahedron, uneven bonds, angles 105 to 115°]. Te1 and Te2 have 4 O at 1.89 to 2.11 Å. O1 has 2 V at 1.85 and 2.10 Å and 1 Te at 2.11 Å. O2, O6 and O8 have 1 V at 1.77 to 1.88 Å, 1 Te at 1.89 to 2.06 Å (V–O–Te 131 to 136°) and 1 Ba at 2.88 to 3.05 Å. O3 and O4 have 1 V at 1.65 to 1.66 Å and 1 Ba at 2.76 to 2.77 Å. O5 has 2 Te at 1.89 and 2.11 Å (129° apart) and 1 Ba at 2.80 Å. O7 and O9 have 1 V at 1.63 to 1.65 Å and 2 Ba at 2.67 to 3.09 Å. The shortest V–V distance is 3.15 Å and Ba–V 3.46 Å.", "DFT ends in this structure both from the starting structure and from a learned potential's guess.", "Formation energy: −2.269 eV per atom, from bcc Ba (space group Im-3m), bcc V (space group Im-3m), trigonal Te (space group P3_121) and O₂ molecules.", "Magnetism: no moments survive from a start with parallel spins.", "Band gap (r²SCAN+D3): 3.17 eV, indirect, from the zone-boundary point k = (0.5, 0.5, 0) to a point near k = (0, 0.13, 0). The least direct gap is 3.21 eV, at the zone-boundary point k = (0.5, 0.5, 0). Here k is in the reciprocal axes of the conventional cell."]}, "run_times": {"this_calculation": ["The learned potential PET-OMat, first guess at the structure, which DFT may not use (54 atoms): 11 s on 4 vCPUs (Intel Xeon).", "r²SCAN+D3 single point, 3 runs (54 atoms): from 34 s (15 k-points, spin-polarised) to 57 s (60 k-points) on 16 vCPUs, summing to 2.2 min.", "r²SCAN+D3 relaxation, 2 runs (54 atoms): 44 s (15 k-points, 13 steps) and 44 s (10 k-points, 9 steps) on 16 vCPUs.", "r²SCAN+D3 single point with band energies, 2 runs (54 atoms, 15 k-points): 25 s (bands at 40 k-points) and 27 s (bands at 38 k-points) on 16 vCPUs (AMD EPYC).", "s-dftd3, D3 dispersion energies at several volumes (54 atoms): 1 s on 4 vCPUs (AMD EPYC).", "Together these used 74 vCPU-minutes."]}}